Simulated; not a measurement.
{"material": "amorphous Y₀.₈Al₀.₂O₁.₅ on GaN", "family": "amorphous insulators on GaN and silicon carbide", "design": {"channel": "GaN", "host": "Y", "guest": "Al", "share": 0.2, "nitrogen": 0}, "what": "one cell of amorphous Y₀.₈Al₀.₂O₁.₅", "formula": "Al8Y32O60", "method": "Quenched from the melt with the learned potential PET-MAD, which also gave the vibrations, and relaxed with its cell in r²SCAN (our DFT code). The gap with vibrations is from one snapshot, so its difference from the gap at rest is noisy. A gap is at Γ. It passes over one filled level for every 20 anions, and up to as many empty ones that are spread over fewer than ten atoms. The optical permittivity is from r²SCAN in VASP.", "check_against_measurements": {"summary": "Barriers for holes were compared with 18 photoemission values from three groups, mostly of simple oxides on GaN. A change of insulator within one group's values was 0.63 eV off, against 1.03 eV for predicting no change, but among the metal oxides alone it was hardly better than predicting no change. Barriers for electrons failed the same check (1.6 eV off, no better than no change), and oxynitrides, the interface's own dipole and the other properties are unchecked.", "properties": {"barrier for holes": {"bar": "missed, with an error in a change of 0.63 eV, where 0.5 was allowed and predicting no change gives 1.03", "least_change_taken_as_resolved": "0.65 eV"}}, "failed": {"barrier for electrons": "an error in a change of 1.63 eV, against a bar of 0.50 and 1.60 for predicting no change"}}, "known_limit": "Against 12 measured cases on GaN and SiC, ten of this method's conduction edges were within about 0.8 eV, as often high as low. MgO's was about 3 eV too low, and that of an oxide of Al and Ti 1.5 eV too high. So a change in the barrier for electrons between insulators was no better than predicting none.", "caveats": ["By our own rule, a cell is partly crystallised if its cations' strongest Bragg peak is over half a perfect crystal's. Glassy ones have 0.15 to 0.4 of it, and some lie between.", "The hybrid's gaps of these glasses can miss those of real films by about 2 eV either way. Silica's is 9.9 eV against a measured 8.9 (Afanas'ev and Stesmans, 2000), and MgO's barriers on GaN are 2.3 eV for holes and 0.1 for electrons, against a measured 1.2 and 2.8 (Supardan and colleagues, 2019)."], "quench_ps": 13.8, "partly_crystallised": false, "density_g_cm3": 4.629, "optical_permittivity_zz": 3.593, "gap_ev": {"r2scan": 4.127, "hse06": 5.117, "dielectric_dependent_pbe0": 6.109, "dielectric_dependent_pbe0_with_vibrations": 6.064}, "cations": {"Al": {"anions_around": 4.0, "median_bond_angstrom": 1.76}, "Y": {"anions_around": 6.312, "median_bond_angstrom": 2.29}}, "largest_force_left_ev_angstrom": 0.027, "structure_from_learned_potential": {"lattice_angstrom": [[11.407, 0.0, 0.0], [0.0, 11.407, 0.0], [0.0, 0.0, 11.407]], "sites_fractional": [["O", 0.0097, 0.6601, 0.9892], ["Y", 0.4763, 0.4828, 0.5754], ["O", 0.1444, 0.6335, 0.7128], ["O", 0.1705, 0.8571, 0.924], ["Y", 0.8015, 0.7656, 0.5905], ["Y", 0.3648, 0.2765, 0.3264], ["O", 0.4901, 0.9415, 0.5919], ["Y", 0.0016, 0.5586, 0.5994], ["O", 0.5872, 0.1596, 0.7082], ["O", 0.6067, 0.289, 0.9209], ["Y", 0.2152, 0.0163, 0.8154], ["O", 0.567, 0.412, 0.1249], ["Y", 0.4301, 0.2372, 0.7972], ["O", 0.4887, 0.6418, 0.0462], ["O", 0.9692, 0.0206, 0.4096], ["Al", 0.5505, 0.7077, 0.779], ["Y", 0.9284, 0.0348, 0.6066], ["Y", 0.3106, 0.9663, 0.2426], ["O", 0.0782, 0.51, 0.1746], ["Y", 0.6222, 0.214, 0.5293], ["O", 0.4445, 0.6558, 0.4795], ["O", 0.7483, 0.0476, 0.8708], ["Y", 0.9454, 0.3636, 0.0959], ["Al", 0.3029, 0.1801, 0.0168], ["O", 0.907, 0.846, 0.8946], ["O", 0.9873, 0.8456, 0.5877], ["O", 0.6812, 0.5447, 0.2738], ["O", 0.5386, 0.8323, 0.8771], ["O", 0.6497, 0.4012, 0.5262], ["Y", 0.5416, 0.2219, 0.0903], ["Y", 0.6111, 0.963, 0.7393], ["O", 0.4707, 0.9823, 0.3594], ["Al", 0.1128, 0.5527, 0.0283], ["O", 0.8524, 0.6224, 0.4589], ["O", 0.0803, 0.4209, 0.957], ["O", 0.3864, 0.3061, 0.9872], ["O", 0.2565, 0.1147, 0.3907], ["O", 0.7025, 0.0892, 0.4011], ["O", 0.7457, 0.8448, 0.4056], ["Y", 0.7771, 0.7114, 0.2717], ["Y", 0.7864, 0.4482, 0.4079], ["Y", 0.8207, 0.6564, 0.9255], ["Al", 0.0628, 0.0932, 0.0983], ["O", 0.2503, 0.5944, 0.9745], ["O", 0.7934, 0.4942, 0.0391], ["O", 0.37, 0.086, 0.9116], ["Y", 0.1751, 0.5081, 0.3364], ["O", 0.3993, 0.6655, 0.7654], ["Y", 0.3238, 0.9974, 0.5358], ["Y", 0.0524, 0.7874, 0.773], ["O", 0.7629, 0.7632, 0.0841], ["O", 0.2248, 0.8803, 0.6732], ["O", 0.2355, 0.3171, 0.7771], ["O", 0.2499, 0.8577, 0.4116], ["O", 0.9435, 0.8194, 0.2538], ["O", 0.0578, 0.1933, 0.5717], ["O", 0.1212, 0.6478, 0.4603], ["Y", 0.539, 0.4783, 0.9384], ["Al", 0.7119, 0.446, 0.1584], ["O", 0.1538, 0.1504, 0.9842], ["O", 0.1287, 0.9771, 0.1768], ["O", 0.9383, 0.0172, 0.0479], ["Al", 0.5816, 0.0727, 0.3053], ["O", 0.1862, 0.3344, 0.3977], ["O", 0.0244, 0.2086, 0.19], ["Y", 0.0583, 0.2761, 0.8451], ["O", 0.6461, 0.6051, 0.8447], ["Al", 0.9466, 0.2995, 0.5916], ["Y", 0.2771, 0.7026, 0.5788], ["O", 0.6381, 0.0252, 0.1689], ["Y", 0.7491, 0.2268, 0.8199], ["O", 0.4283, 0.2928, 0.5171], ["O", 0.3536, 0.47, 0.2881], ["O", 0.5788, 0.758, 0.2608], ["Y", 0.4927, 0.586, 0.2263], ["O", 0.6189, 0.7528, 0.6481], ["O", 0.3019, 0.1254, 0.6744], ["Y", 0.2669, 0.5053, 0.7967], ["O", 0.5439, 0.221, 0.2918], ["Y", 0.823, 0.9876, 0.293], ["O", 0.2817, 0.4883, 0.5915], ["O", 0.3536, 0.1507, 0.1595], ["O", 0.9555, 0.3937, 0.4725], ["O", 0.806, 0.3527, 0.2345], ["O", 0.7705, 0.948, 0.6445], ["Y", 0.0797, 0.1775, 0.37], ["Y", 0.5836, 0.8432, 0.0833], ["Y", 0.3456, 0.7584, 0.9518], ["Y", 0.0603, 0.8316, 0.4089], ["O", 0.3894, 0.8643, 0.1048], ["Al", 0.8907, 0.9996, 0.8996], ["O", 0.8969, 0.661, 0.7272], ["O", 0.0052, 0.0496, 0.7951], ["O", 0.8201, 0.2178, 0.6234], ["O", 0.8954, 0.2564, 0.941], ["Y", 0.0154, 0.8352, 0.0688], ["Y", 0.2399, 0.2917, 0.5855], ["O", 0.4561, 0.4296, 0.7648], ["Y", 0.5496, 0.82, 0.4525], ["O", 0.9903, 0.3917, 0.7043]]}, "structure_after_r2scan": {"lattice_angstrom": [[11.379, -0.347, 0.253], [-0.347, 11.515, 0.111], [0.253, 0.111, 11.024]], "sites_fractional": [["O", 0.0058, 0.6667, 0.9864], ["Y", 0.5015, 0.4999, 0.5715], ["O", 0.1469, 0.619, 0.7265], ["O", 0.1741, 0.8683, 0.9352], ["Y", 0.8009, 0.7444, 0.6038], ["Y", 0.3845, 0.3009, 0.3068], ["O", 0.4836, 0.9106, 0.6097], ["Y", 0.0042, 0.5447, 0.6215], ["O", 0.5929, 0.1677, 0.6894], ["O", 0.6041, 0.2905, 0.9095], ["Y", 0.2175, 0.0304, 0.8184], ["O", 0.5446, 0.3882, 0.1444], ["Y", 0.4431, 0.2527, 0.7786], ["O", 0.4892, 0.6481, 0.0566], ["O", 0.9728, 0.0063, 0.4217], ["Al", 0.5484, 0.7032, 0.7744], ["Y", 0.9176, 0.0235, 0.6161], ["Y", 0.3112, 0.9741, 0.2414], ["O", 0.0474, 0.508, 0.1801], ["Y", 0.6296, 0.2209, 0.4984], ["O", 0.4439, 0.6635, 0.4532], ["O", 0.7651, 0.0613, 0.8415], ["Y", 0.9235, 0.3589, 0.1042], ["Al", 0.299, 0.2166, 0.0095], ["O", 0.912, 0.858, 0.8847], ["O", 0.9823, 0.8418, 0.6065], ["O", 0.6628, 0.5424, 0.2988], ["O", 0.544, 0.8329, 0.867], ["O", 0.6747, 0.4023, 0.5432], ["Y", 0.5457, 0.1985, 0.0796], ["Y", 0.6069, 0.98, 0.7401], ["O", 0.4682, 0.9647, 0.3629], ["Al", 0.0965, 0.5557, 0.0299], ["O", 0.8783, 0.6277, 0.4655], ["O", 0.0683, 0.4258, 0.9532], ["O", 0.3635, 0.3517, 0.9611], ["O", 0.2847, 0.119, 0.3967], ["O", 0.7006, 0.0602, 0.3893], ["O", 0.7673, 0.8285, 0.4103], ["Y", 0.7792, 0.7069, 0.2649], ["Y", 0.8064, 0.459, 0.4154], ["Y", 0.815, 0.6543, 0.9322], ["Al", 0.0545, 0.1076, 0.1028], ["O", 0.2403, 0.6004, 0.9859], ["O", 0.7671, 0.4968, 0.0564], ["O", 0.3766, 0.1183, 0.9152], ["Y", 0.153, 0.4922, 0.3399], ["O", 0.3943, 0.6668, 0.7722], ["Y", 0.3317, 0.9852, 0.535], ["Y", 0.0627, 0.7798, 0.7797], ["O", 0.7746, 0.7763, 0.0811], ["O", 0.2213, 0.8824, 0.6836], ["O", 0.2257, 0.3111, 0.7641], ["O", 0.2331, 0.8671, 0.4039], ["O", 0.954, 0.8125, 0.252], ["O", 0.0638, 0.1902, 0.5643], ["O", 0.1286, 0.6366, 0.4711], ["Y", 0.5353, 0.4774, 0.955], ["Al", 0.6845, 0.4386, 0.1841], ["O", 0.1513, 0.1679, 0.9859], ["O", 0.1277, 0.0126, 0.1945], ["O", 0.9332, 0.0195, 0.0558], ["Al", 0.5814, 0.0556, 0.2962], ["O", 0.1971, 0.3201, 0.3825], ["O", 0.0032, 0.2109, 0.2018], ["Y", 0.0488, 0.2739, 0.8439], ["O", 0.6433, 0.6174, 0.8547], ["Al", 0.9514, 0.2867, 0.5722], ["Y", 0.2854, 0.686, 0.5801], ["O", 0.6147, 0.0293, 0.1411], ["Y", 0.7577, 0.2482, 0.7958], ["O", 0.4483, 0.3154, 0.5045], ["O", 0.3353, 0.4857, 0.2794], ["O", 0.5975, 0.7722, 0.2605], ["Y", 0.4782, 0.6112, 0.2522], ["O", 0.609, 0.6913, 0.6236], ["O", 0.3204, 0.1256, 0.6669], ["Y", 0.2765, 0.4929, 0.8124], ["O", 0.5486, 0.2014, 0.2975], ["Y", 0.8429, 0.9793, 0.2956], ["O", 0.2996, 0.4896, 0.5946], ["O", 0.3549, 0.1779, 0.1498], ["O", 0.9798, 0.404, 0.4688], ["O", 0.7831, 0.3507, 0.2537], ["O", 0.7494, 0.9209, 0.6375], ["Y", 0.1036, 0.1502, 0.3615], ["Y", 0.5867, 0.8388, 0.075], ["Y", 0.3419, 0.7597, 0.9535], ["Y", 0.05, 0.809, 0.4216], ["O", 0.3912, 0.8645, 0.1076], ["Al", 0.8931, 0.009, 0.9], ["O", 0.8968, 0.6459, 0.741], ["O", 0.014, 0.0688, 0.7992], ["O", 0.8206, 0.1993, 0.5838], ["O", 0.8786, 0.2547, 0.9486], ["Y", 0.0114, 0.841, 0.0634], ["Y", 0.2558, 0.2847, 0.5706], ["O", 0.472, 0.4444, 0.761], ["Y", 0.5704, 0.8238, 0.4595], ["O", 0.9432, 0.3634, 0.7088]]}, "run_times": ["r²SCAN and HSE06 on the channel's crystal in our DFT code (4 atoms): 11 s on 16 vCPUs (Intel Xeon).", "melt, quench and vibrations of the glass with PET-MAD, 6 runs (100 atoms): 1,628 to 1,835 s each on 4 vCPUs (AMD EPYC, Intel Xeon).", "r²SCAN relaxation of the glass in our DFT code, 6 runs (100 atoms): 88 to 340 s each on 16 vCPUs (AMD EPYC, Intel Xeon).", "levels of the glass in our DFT code, once with HSE06 and twice with dielectric-dependent PBE0, 6 runs (100 atoms): 212 to 380 s each on 16 vCPUs (AMD EPYC, Intel Xeon).", "melt and quench of the insulator on the channel with PET-MAD, 10 runs (287 atoms): 1,288 to 1,955 s each on 16 vCPUs (AMD EPYC).", "r²SCAN relaxation of the stack in our DFT code, 10 runs (377 atoms): 424 to 1,446 s each on 16 vCPUs (AMD EPYC, Intel Xeon)."]}